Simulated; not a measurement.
{"formula": "Ag2ZnSnS4", "space_group": "I-4", "property": "electronic permittivity and Born charges", "method": {"name": "HSE06 perturbation theory, with the ions held, on the structure from r²SCAN", "program": "dft", "known_error": "In our tests of HSE06 on 19 crystals without moments, the electronic permittivity was typically 2% from the measured one, and at worst 35% too low."}, "notes": ["The indices and the reflectance, at normal incidence, hold well below the gap and above the vibrations, and the polarisability is by Clausius and Mossotti's relation. A single permittivity is a mean over directions, and the single index and the reflectance follow from the mean electronic permittivity. The principal indices are listed lowest first, and the birefringence is their spread.", "Tensors have x along a and y in the plane of a and b, and a Born tensor is that of the atom at its site's listed position, with a row for each direction of the field. An element's sites are numbered in the structure's order.", "The structure's stability wasn't tested in HSE06.", "The values leave out spin–orbit coupling.", "The remaining notes are on the crystal's structure and ground state.", "r²SCAN puts Cu's and Ag's filled d levels too high, so such a compound's gap is typically 0.6 to 1.1 eV too narrow, and can close."], "caution": "Some of these results are doubtful; see the notes after them.", "structure": {"cell": {"a": 5.818, "c": 10.861}, "sites": [["Ag", "2a", 0, 0, 0], ["Ag", "2c", 0, 0.5, 0.25], ["Zn", "2b", 0, 0, 0.5], ["Sn", "2d", 0, 0.5, 0.75], ["S", "8g", 0.2238, 0.2448, 0.6213]], "relaxed_in": "r²SCAN", "starting_structure": "a calculated one from the Alexandria database"}, "values": {"electronic_permittivity": 5.96, "refractive_index": 2.44, "principal_refractive_indices": [2.425, 2.451, 2.451], "birefringence": 0.026, "reflectance_below_the_gap": 0.176, "electronic_polarisability_Å3_per_formula_unit": 27.4, "electronic_permittivity_tensor": [[6.01, 0, 0], [0, 6.01, 0], [0, 0, 5.88]], "born_charges_e": [{"site": "Ag1", "mean": 1.1, "tensor": [[1.12, -0.02, 0], [0.02, 1.12, 0], [0, 0, 1.05]]}, {"site": "Ag2", "mean": 1.12, "tensor": [[1.24, 0.05, 0], [-0.05, 1.24, 0], [0, 0, 0.89]]}, {"site": "Zn", "mean": 2.16, "tensor": [[2.08, -0.33, 0], [0.33, 2.08, 0], [0, 0, 2.31]]}, {"site": "Sn", "mean": 3.18, "tensor": [[3.13, 0.03, 0], [-0.03, 3.13, 0], [0, 0, 3.27]]}, {"site": "S", "mean": -1.89, "tensor": [[-1.74, 0.19, 0.1], [0.06, -2.05, -0.62], [0.05, -0.54, -1.88]]}]}, "ground_state": {"method": "r²SCAN", "program": "dft", "energy_above_hull_meV_per_atom": 0, "magnetic_order": "none"}, "notes_on_the_results": {"notes": ["Where the gap without exact exchange is narrow or closed, as it is here, HSE06's electronic permittivity can be far off."]}, "run_times": {"this_property": ["HSE06 single point (8 atoms, 4×4×4 k-mesh): 23 s on 16 vCPUs (AMD EPYC).", "HSE06 DFPT permittivity and Born charges with their ground state (8 atoms, 4×4×4 k-mesh, 4×4×4 k-mesh for the field's response in a reduced basis, 8×8×8 k-mesh for the sum of the electric susceptibility, 2×2×2 k-mesh for the exact exchange in that response): 5.5 min on 32 vCPUs (AMD EPYC).", "Together these used 3.1 vCPU-hours."]}}